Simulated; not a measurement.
{"formula": "PrHo3S6", "space_group": "P2_1/m", "property": "refractive index and optical absorption", "method": {"name": "r²SCAN by independent particles, moved to HSE06's gap, without excitons, local fields, phonons or spin–orbit coupling", "program": "our DFT code"}, "notes": ["The 4f electrons of Pr and Ho are held in the core, so every transition from or to them is missing, and the real crystal can absorb light below these onsets.", "The onsets share the error of HSE06's gap. In our tests on six semiconductors with 4f electrons in the core, HSE06's gap was narrower than the measured one, mostly an edge of absorption, by 0.35 eV on average and by up to 0.6.", "The remaining notes are on the crystal's structure and ground state.", "Pr and Ho are calculated as trivalent, with their 4f electrons held in the core, so those moments and levels are left out. Their PAW files are pslibrary's, regenerated with an added f projector that was set by agreement with VASP.", "The gap in r²SCAN is typically 20 to 30% too narrow, by our tests."], "caution": "Some of these results are doubtful; see the notes after them.", "values": {"refractive_index_at_long_wavelengths": 2.5, "electronic_permittivity": 6.23, "refractive_index_at_589_nm": 2.67, "refractive_index_at_589_nm_by_polarisation": {"at 7° from a": 2.65, "along b": 2.68, "nearly perpendicular to the ab plane": 2.68}, "birefringence_at_long_wavelengths": 0.025, "birefringence_at_589_nm": 0.036, "abbe_number": null, "onset_of_direct_absorption_at_1_per_μm_eV": 2.46, "onset_above_band_gap_eV": 0.67, "onset_of_direct_absorption_at_10_per_μm_eV": 3.83, "direct_absorption_at_589_nm_per_μm": 0.05, "efficiency_of_an_ideal_solar_cell_0.5_μm_thick_by_direct_absorption_percent": 10.2}, "structure": {"cell": {"a": 11.043, "b": 3.979, "c": 11.321, "beta": 108.8}, "sites": [["Pr", "2e", 0.0497, 0.25, 0.1954], ["Ho", "2e", 0.1615, 0.25, 0.5871], ["Ho", "2e", 0.4421, 0.25, 0.3328], ["Ho", "2e", 0.6797, 0.25, 0.0019], ["S", "2e", 0.1195, 0.25, 0.9635], ["S", "2e", 0.3943, 0.25, 0.558], ["S", "2e", 0.4778, 0.25, 0.1115], ["S", "2e", 0.7332, 0.25, 0.7715], ["S", "2e", 0.8024, 0.25, 0.2514], ["S", "2e", 0.918, 0.25, 0.5928]], "relaxed_in": "r²SCAN", "starting_structure": "a calculated one from the Materials Project"}, "ground_state": {"method": "r²SCAN", "program": "our DFT code", "energy_above_hull_meV_per_atom": 0, "magnetic_order_without_4f_moments": "none"}, "notes_on_the_results": {"notes": ["Every transition is moved up by 0.47 eV, which makes the least direct gap 1.79 eV, as in HSE06. That is also its band gap.", "The transition across r²SCAN's least direct gap, at Γ, is forbidden or nearly so: its Kane energy 2|p|²/m is under 0.01 eV. The first transition at that point whose mean Kane energy is 1 eV or more lies 1.40 eV higher.", "Direct absorption that is under 1 per μm, but can still matter in a thick piece, begins at the least direct gap of 1.79 eV.", "Some polarisation reaches 1 per μm at 2.33 eV, and at 2.58 eV all of them do, a spread of 0.25 eV. The first polarisation lies at 23° from c and the last along b, 90° apart.", "Up to 9 eV, the mean ε₂, smoothed, has a peak of 9.4 at 5.6 eV.", "Light of 589 nm lies above the direct gap, so the index there is the real part of a complex one, which we haven't tested and which can change fast with the wavelength. The mean index rises by 0.1600 from 656 to 486 nm, for an Abbe number of 10.4, which doesn't count, since the crystal absorbs at or near those wavelengths.", "Sunlight (AM1.5G) offers 20.0 mA/cm² above the band gap of 1.79 eV, of which a film 500 nm thick on a mirror, with no reflection at its front, absorbs 7.6. With only the radiative loss of a perfect absorber with that gap, a film's efficiency would be 10.2%."], "on_the_method": {"known_error": "We have no test with 4f electrons held in the core, and in our tests on 54 other crystals with direct gaps over 1.2 eV, it missed the refractive index measured below the gap by 3% on average."}}, "run_times": {"this_property": ["Our DFT code, HSE06 single point with band energies (20 atoms, 36 k-points, bands at 3 k-points): 21 min on 32 vCPUs (AMD EPYC).", "Our DFT code, r²SCAN single point with independent-particle optics, 2 runs (20 atoms, 48 k-points): 39 s (1 k-point for the optics, 70 empty bands) and 17 min (127 empty bands) on 4 vCPUs (AMD EPYC).", "Together these used 12 vCPU-hours."]}}